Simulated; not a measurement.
{"formula": "Ca4Ag2In", "space_group": "P6_3/mmc", "property": "Bader charges", "method": {"name": "r²SCAN, with Bader's analysis of the density", "program": "our DFT code", "known_error": "In our tests on over 100 crystals, our DFT code's and VASP's mean charges of an element differed by 0.01 e in the median, and by about 0.3 e at most, in perchlorates, where our DFT code's match a calculation with all the electrons."}, "notes": ["Sites are numbered by element in the order of the structure's list, and are given only where an element's atoms differ by 0.05 e or more.", "A Bader charge is not an oxidation state: in a salt it's usually smaller, and in an alloy it also counts how the atoms share the space.", "Our own script averages the atoms' charges, and gives any maximum of the density on a bond between two like atoms of a non-metal or metalloid to those atoms.", "Electrons between the atoms, as in an electride, count as an atom's unless the density has a maximum there."], "structure": {"cell": {"a": 5.4, "c": 15.745}, "sites": [["Ca", "2a", 0, 0, 0], ["Ca", "2c", "1/3", "2/3", 0.25], ["Ca", "4f", "1/3", "2/3", 0.635], ["Ag", "4f", "1/3", "2/3", 0.0533], ["In", "2b", 0, 0, 0.25]], "relaxed_in": "r²SCAN", "starting_structure": "a calculated one from the Alexandria database"}, "values": {"mean_charges_e": {"Ca": 1.29, "Ag": -1.43, "In": -2.31}, "charges_of_unlike_sites_e": {"Ca1": 1.35, "Ca2": 1.24, "Ca3": 1.28}, "mean_basin_volumes_Å3": {"Ca": 16.5, "Ag": 38.4, "In": 55.8}}, "ground_state": {"method": "r²SCAN", "program": "our DFT code", "energy_above_hull_meV_per_atom": 62, "magnetic_order": "none"}, "run_times": {"this_property": ["Our DFT code, r²SCAN single point with Bader charges (14 atoms, 324 k-points): 71 s on 4 vCPUs (Intel Xeon)."]}}